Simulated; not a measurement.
{"formula": "SmCoGa5", "space_group": "P4/mmm", "property": "Bader charges", "method": {"name": "r²SCAN, with Bader's analysis of the density", "program": "our DFT code", "known_error": "In our tests on ten compounds of lanthanides with 4f in the core, our DFT code's charge on the lanthanide was 0.03 to 0.08 e higher than VASP's, and no other element's differed by more."}, "notes": ["Sites are numbered by element in the order of the structure's list, and are given only where an element's atoms differ by 0.05 e or more.", "A Bader charge is not an oxidation state: in a salt it's usually smaller, and in an alloy it also counts how the atoms share the space.", "Our own script averages the atoms' charges, and gives any maximum of the density on a bond between two like atoms of a non-metal or metalloid to those atoms.", "Electrons between the atoms, as in an electride, count as an atom's unless the density has a maximum there.", "The remaining notes are on the crystal's structure and ground state.", "Sm is calculated as trivalent, with its 4f electrons held in the core, so their moment and levels are left out. Its PAW file is pslibrary's, regenerated with an added f projector that was set by agreement with VASP.", "r²SCAN puts the magnetic metals Cr, Fe and Co too low in energy beside many of their compounds, so one that has been made can seem unstable, most of all where that element is among its competing phases."], "values": {"mean_charges_e": {"Sm": 1.28, "Co": -0.55, "Ga": -0.15}, "charges_of_unlike_sites_e": {"Ga1": -0.49, "Ga2": -0.06}, "mean_basin_volumes_Å3": {"Sm": 17.5, "Co": 14.1, "Ga": 18.0}}, "structure": {"cell": {"a": 4.216, "c": 6.839}, "sites": [["Sm", "1a", 0, 0, 0], ["Co", "1b", 0, 0, 0.5], ["Ga", "1c", 0.5, 0.5, 0], ["Ga", "4i", 0, 0.5, 0.3147]], "relaxed_in": "r²SCAN", "starting_structure": "a calculated one from the Materials Project"}, "ground_state": {"method": "r²SCAN", "program": "our DFT code", "energy_above_hull_meV_per_atom": 8, "magnetic_order_without_4f_moments": "none"}, "run_times": {"this_property": ["Our DFT code, r²SCAN single point with Bader charges (7 atoms, 720 k-points): 28 s on 4 vCPUs (AMD EPYC)."]}}